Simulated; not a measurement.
{"formula": "Cu3TaS4", "space_group": "P-43m", "property": "infrared spectrum", "method": {"name": "r²SCAN, from the harmonic vibrations at Γ and the Born charges", "program": "dft", "known_error": "In our tests of r²SCAN on 200 measured infrared and Raman lines of 41 crystals, half of the frequencies were within 1.6% and nine in ten within 7%, soft ones worst, but no intensity was compared with a measurement."}, "notes": ["By symmetry, the optical modes are A1 + E, seen in Raman spectra alone; 4T2, seen in both Raman and infrared spectra; and 2T1, seen in neither.", "Only a few kinds of bond are examined in naming a mode's motion, so it may also stretch others.", "The lines are at their harmonic, transverse frequencies. Stability away from Γ wasn't calculated. Intensities are areas, averaged over directions and for a mole of the formula as it's written. A relative one has the largest as 100, and is null where symmetry forbids the line. Only the main shares of the kinetic energy are given.", "The values leave out spin–orbit coupling.", "The remaining notes are on the crystal's structure and ground state.", "r²SCAN puts Cu's and Ag's filled d levels too high, so such a compound's gap is typically 0.6 to 1.1 eV too narrow, and can close."], "structure": {"cell": {"a": 5.493}, "sites": [["Cu", "3c", 0, 0.5, 0.5], ["Ta", "1b", 0.5, 0.5, 0.5], ["S", "4e", 0.2576, 0.2576, 0.2576]], "relaxed_in": "r²SCAN", "starting_structure": "a calculated one from the Materials Project"}, "values": {"infrared_active_lines": 4, "strongest_line_cm-1": 413, "its_intensity_km_per_mol": 409, "total_intensity_km_per_mol": 436, "highest_polar_longitudinal_frequency_cm-1": 422, "lines": [{"frequency_cm-1": 85, "symmetry": "T1", "relative_intensity": null, "raman_active": false, "kinetic_energy": "Cu 90%"}, {"frequency_cm-1": 116, "symmetry": "T2", "relative_intensity": 0, "raman_active": true, "kinetic_energy": "Cu 70%, Ta 28%"}, {"frequency_cm-1": 181, "symmetry": "T2", "relative_intensity": 0, "raman_active": true, "kinetic_energy": "Cu 71%, Ta 17%"}, {"frequency_cm-1": 226, "symmetry": "T1", "relative_intensity": null, "raman_active": false, "kinetic_energy": "S 90%", "motion": "stretches Cu–S"}, {"frequency_cm-1": 241, "symmetry": "T2", "relative_intensity": 7, "raman_active": true, "kinetic_energy": "S 79%, Cu 19%", "motion": "stretches Cu–S"}, {"frequency_cm-1": 269, "symmetry": "E", "relative_intensity": null, "raman_active": true, "kinetic_energy": "S 100%", "motion": "stretches Cu–S"}, {"frequency_cm-1": 413, "symmetry": "T2", "relative_intensity": 100, "raman_active": true, "kinetic_energy": "S 81%, Ta 17%", "motion": "stretches Ta–S"}, {"frequency_cm-1": 420, "symmetry": "A1", "relative_intensity": null, "raman_active": true, "kinetic_energy": "S 100%", "motion": "stretches Ta–S"}]}, "ground_state": {"method": "r²SCAN", "program": "dft", "energy_above_hull_meV_per_atom": 0, "magnetic_order": "none"}, "notes_on_the_results": {"notes": ["The Born charges, as means over directions and each element's atoms, are 0.27 for Cu, 2.21 for Ta and −0.76 for S. A line's dipole needn't follow from the mean Born charges, since their principal values run from −1.61 to −0.33 for S. A flat surface's strongest phonon polariton, at which the permittivity is −1, lies at 421 cm⁻¹."]}, "run_times": {"this_property": ["r²SCAN DFPT Γ-point phonons, permittivity and Born charges with their ground state (8 atoms, 5×5×5 k-mesh, further k-points of its own for the field's response): 19 s on 16 vCPUs (AMD EPYC)."]}}